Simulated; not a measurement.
{"material": "amorphous SiO₂/largely crystalline HfO₂ with an oxide layer of 50% Nb and 50% Ta", "family": "dipole layers between amorphous silica and largely crystalline hafnia", "design": {"dopant": "Nb", "codopant": "Ta", "share": 50}, "added_cations_1e14_per_cm2": {"Nb": 3.63, "Ta": 3.63}, "method": "Learned potentials made this structure. NEP89 quenched the two films, and PET-MAD relaxed them, and then, with every mass set to 25 u, melted the middle of the stack at 5000 K, held it at 3200 K for 4.5 ps, cooled it to 1400 K in 9 ps and then to 100 K, and relaxed it. r²SCAN at 500 eV (PAW, Γ point, dipole correction) then relaxed it for up to 12 steps, towards 0.12 eV/Å. Atoms tagged 0 stayed where the potentials put them, and those tagged 2 moved as one body. The undoped stacks' and crystalline oxides' values were calculated beforehand in the DFT code, with the same PAW files. A threshold shift is the vacuum step of a blank, which is the same stack with a layer of HfO₂, less this stack's.", "check_against_measurements": "This method missed its check: for six elements, differences between mean shifts were 0.32 V off, where 0.25 was allowed and predicting no change gives 0.44. That supports a large change's direction, and not its size. The other quantities are unchecked. No measured shift was compared for Nb.", "limits": "There is no silicon channel, gate metal or fixed charge, and the layer was put at the interface by hand. The potentials have no explicit long-range electrostatics. PET-MAD's energies favour large dipoles more than r²SCAN's do, so it probably exaggerates differences between layers. The slab's free faces can set its gap. The melt's height is fixed by an assumed volume for each oxide, which the added thickness mostly repeats.", "note": "This is one small glass. Its step scatters from glass to glass by 0.6 to 1.2 V, depending on the layer, so only the mean of many is a prediction. A state's shares are as the DFT code divides it among the atoms, and another division would give other shares.", "zero_of_the_shifts": "The blank only adds HfO₂ to HfO₂, which should shift nothing, yet its vacuum step lies 0.26 ± 0.05 V from that of the stack with no layer, for an unknown cause. So the zero of these shifts is unsure by about that much, and those from the blank were mostly more negative than the measured ones. This layer's mean shift is negative from the blank and positive from the stack with no layer, so the calculation doesn't show which way it moves a threshold.", "threshold_shift_of_all_cells_V": {"mean": -0.201, "standard_error": 0.067, "cells": 128, "mean_from_the_stack_with_no_layer": 0.063}, "r2SCAN": {"vacuum_step_hafnia_less_silica_eV": -1.457, "slab_gap_eV": 3.072, "highest_filled_state_shares": {"O": 0.95, "Si": 0.05, "Hf": 0.0, "Nb": 0.0, "Ta": 0.0}, "lowest_empty_state_shares": {"O": 0.32, "Si": 0.03, "Hf": 0.0, "Nb": 0.64, "Ta": 0.0}, "threshold_shift_V": 0.366, "largest_force_left_eV_per_angstrom": 0.111, "dopants": {"Nb": {"effective_coordination_number": 4.66, "oxygen_bond_angstrom": 1.915, "share_of_its_oxygens_on_Si": 0.3, "share_of_its_oxygens_on_Hf": 0.5}, "Ta": {"effective_coordination_number": 5.49, "oxygen_bond_angstrom": 1.969, "share_of_its_oxygens_on_Si": 0.05, "share_of_its_oxygens_on_Hf": 0.6}}, "Si_O_Si_bridges": 44, "oxygens_on_one_Si": 9, "O_O_bonds": 0}, "structure_from_the_learned_potentials": {"cell_angstrom": [10.5, 10.5, 30.0], "elements": "O O O Si O O Si Si O O O O O O Si O O Si Si O O O Si O O Si Si Si Si O O O Si Si O O O O O O O O O Si O Si O O O O O O Si Si Si O Si O Si O Si O O Si O Si Si O O O O O O O Hf Hf O O O Hf O O O Hf O Hf Hf O O O O Hf O Hf O O Hf O Hf O Hf O O Hf O Hf O O O O O O Hf O O O O Hf Hf Hf O O O O O Hf O Hf O O O Hf Hf Hf O O Hf O Hf O O O O O O Nb O O O O O Ta O Ta O Nb Ta O Nb O O O O O O O O O O Nb O Ta", "tags": "0101010001001100011110011111000000101000011100110011001110000000111100112121111221111222211111112111122221221222211122112221111212112112212211211111111111111111111111111111", "positions_angstrom": [[1.491, 1.993, 8.833], [2.256, 4.036, 10.193], [9.067, 2.102, 5.327], [5.444, 0.155, 12.987], [9.126, 8.83, 7.485], [2.978, 5.935, 12.056], [10.117, 4.784, 8.209], [3.852, 3.66, 6.496], [1.049, 8.034, 7.552], [3.865, 8.326, 10.724], [8.272, 7.332, 5.484], [5.706, 0.946, 8.054], [7.339, 2.153, 9.764], [0.348, 10.093, 9.138], [5.2, 6.271, 7.111], [8.322, 10.027, 5.29], [3.523, 3.583, 8.056], [0.695, 0.989, 9.835], [2.534, 7.557, 11.51], [2.903, 2.702, 12.569], [8.87, 8.867, 11.76], [2.605, 4.09, 5.584], [10.39, 8.672, 8.487], [1.619, 0.767, 11.175], [8.28, 1.997, 14.839], [8.49, 2.161, 10.907], [7.755, 9.954, 11.359], [9.554, 4.802, 11.34], [1.323, 4.971, 5.958], [8.034, 4.657, 5.681], [4.728, 7.453, 6.105], [4.507, 6.543, 8.558], [7.152, 0.854, 8.805], [3.943, 8.838, 6.401], [2.174, 7.067, 9.834], [4.949, 4.838, 6.406], [10.045, 4.736, 9.802], [9.481, 3.463, 7.505], [6.614, 1.457, 5.608], [8.233, 0.871, 7.586], [0.058, 4.29, 5.219], [7.466, 10.062, 9.748], [2.84, 3.769, 16.762], [3.536, 7.727, 9.199], [1.112, 4.947, 7.586], [1.286, 8.006, 5.939], [9.924, 1.88, 10.228], [3.742, 1.919, 10.218], [4.82, 10.1, 5.974], [6.773, 6.34, 7.372], [8.486, 3.623, 11.606], [9.882, 7.715, 9.658], [9.26, 3.594, 5.888], [5.319, 1.043, 6.464], [2.81, 2.823, 9.232], [5.577, 10.151, 14.492], [3.079, 1.346, 11.608], [9.29, 6.03, 7.569], [9.034, 8.709, 5.86], [0.013, 8.662, 5.211], [8.076, 6.075, 6.488], [2.578, 8.879, 5.55], [1.52, 6.485, 5.461], [8.101, 0.973, 5.963], [6.342, 9.682, 12.065], [2.4, 7.895, 14.618], [9.868, 7.689, 11.263], [2.889, 8.079, 13.1], [3.565, 8.89, 7.98], [4.25, 2.17, 6.068], [3.94, 0.269, 12.391], [8.295, 0.9, 11.89], [6.945, 5.512, 24.083], [8.237, 3.846, 21.197], [4.233, 5.749, 24.183], [4.332, 9.517, 20.442], [8.777, 8.718, 16.356], [2.803, 0.881, 20.815], [4.884, 5.328, 18.621], [4.349, 1.846, 24.222], [8.257, 0.397, 24.225], [4.049, 0.412, 18.766], [9.603, 0.621, 16.958], [9.096, 5.556, 20.522], [0.339, 4.453, 12.317], [7.014, 7.439, 23.396], [1.451, 3.705, 22.614], [5.311, 7.462, 24.616], [0.03, 3.629, 24.202], [0.344, 9.295, 18.722], [2.652, 8.948, 19.36], [3.8, 1.889, 17.196], [2.076, 0.753, 17.238], [1.357, 7.434, 19.192], [8.374, 1.344, 21.862], [0.462, 1.856, 19.117], [9.607, 9.22, 24.018], [5.572, 3.826, 20.667], [5.175, 8.687, 15.746], [10.438, 4.355, 19.641], [9.289, 2.254, 20.262], [8.073, 8.197, 24.789], [8.36, 6.322, 22.252], [9.223, 5.249, 23.776], [5.74, 2.096, 22.789], [4.398, 2.167, 20.212], [2.763, 2.256, 23.141], [4.943, 5.536, 22.368], [5.011, 7.614, 20.095], [2.379, 5.162, 23.62], [3.028, 0.138, 24.382], [8.532, 9.153, 22.307], [6.435, 4.018, 22.634], [0.765, 8.022, 14.819], [3.277, 9.369, 22.128], [2.892, 3.93, 21.052], [10.306, 6.909, 24.262], [4.222, 9.076, 23.852], [6.286, 7.336, 18.559], [9.497, 9.281, 20.413], [4.68, 3.796, 24.697], [5.541, 0.157, 24.342], [8.068, 3.436, 23.681], [4.968, 2.148, 15.562], [7.944, 8.502, 19.131], [6.63, 4.177, 18.347], [0.519, 10.401, 20.962], [9.434, 1.941, 23.559], [8.831, 6.066, 15.073], [0.255, 0.491, 24.17], [6.325, 9.091, 17.356], [1.231, 3.665, 18.27], [6.877, 0.256, 22.717], [3.954, 5.5, 20.463], [10.393, 3.363, 16.784], [2.926, 7.489, 24.078], [1.736, 0.36, 22.649], [7.382, 5.783, 19.546], [1.342, 6.967, 22.871], [5.847, 8.91, 22.449], [0.248, 2.209, 21.963], [0.114, 5.277, 22.208], [0.884, 8.936, 22.985], [2.343, 6.725, 21.001], [5.102, 4.979, 15.909], [1.78, 0.332, 19.039], [3.226, 8.949, 15.501], [5.318, 2.631, 18.381], [7.262, 3.692, 16.369], [9.116, 6.295, 11.713], [2.695, 6.41, 15.354], [8.831, 2.301, 16.682], [0.866, 7.774, 11.824], [6.925, 5.632, 15.295], [5.998, 1.703, 12.988], [2.156, 4.336, 11.969], [3.632, 5.599, 16.824], [7.096, 6.042, 17.17], [9.91, 7.364, 15.944], [5.62, 0.538, 20.854], [8.606, 0.398, 19.452], [8.295, 2.958, 18.577], [4.534, 7.316, 17.217], [2.35, 5.674, 18.524], [7.167, 1.014, 17.119], [6.142, 7.227, 14.762], [10.273, 7.343, 20.455], [6.664, 4.319, 13.887], [2.827, 2.586, 18.911], [6.486, 2.58, 14.589], [0.184, 6.792, 17.493], [8.115, 10.064, 17.718]]}, "structure_after_r2SCAN": {"cell_angstrom": [10.5, 10.5, 30.0], "elements": "O O O Si O O Si Si O O O O O O Si O O Si Si O O O Si O O Si Si Si Si O O O Si Si O O O O O O O O O Si O Si O O O O O O Si Si Si O Si O Si O Si O O Si O Si Si O O O O O O O Hf Hf O O O Hf O O O Hf O Hf Hf O O O O Hf O Hf O O Hf O Hf O Hf O O Hf O Hf O O O O O O Hf O O O O Hf Hf Hf O O O O O Hf O Hf O O O Hf Hf Hf O O Hf O Hf O O O O O O Nb O O O O O Ta O Ta O Nb Ta O Nb O O O O O O O O O O Nb O Ta", "tags": "0101010001001100011110011111000000101000011100110011001110000000111100112121111221111222211111112111122221221222211122112221111212112112212211211111111111111111111111111111", "positions_angstrom": [[1.491, 1.993, 8.833], [2.222, 4.1, 10.189], [9.067, 2.102, 5.327], [5.507, 0.5, 12.996], [9.126, 8.83, 7.485], [2.975, 6.049, 12.09], [10.117, 4.784, 8.209], [3.852, 3.66, 6.496], [1.049, 8.034, 7.552], [3.859, 8.36, 10.703], [8.272, 7.332, 5.484], [5.706, 0.946, 8.054], [7.349, 2.161, 9.752], [0.361, 10.09, 9.152], [5.2, 6.271, 7.111], [8.322, 10.027, 5.29], [3.523, 3.583, 8.056], [0.7, 0.994, 9.845], [2.494, 7.627, 11.494], [2.832, 2.806, 12.566], [8.806, 8.877, 11.775], [2.605, 4.09, 5.584], [10.39, 8.672, 8.487], [1.631, 0.791, 11.184], [8.193, 2.581, 14.795], [8.496, 2.184, 10.9], [7.729, 10.009, 11.396], [9.52, 4.833, 11.328], [1.323, 4.971, 5.958], [8.034, 4.657, 5.681], [4.728, 7.453, 6.105], [4.507, 6.543, 8.558], [7.152, 0.854, 8.805], [3.943, 8.838, 6.401], [2.159, 7.109, 9.824], [4.949, 4.838, 6.406], [10.034, 4.747, 9.799], [9.481, 3.463, 7.505], [6.614, 1.457, 5.608], [8.233, 0.871, 7.586], [0.058, 4.29, 5.219], [7.433, 10.082, 9.781], [2.698, 4.344, 16.749], [3.542, 7.739, 9.198], [1.112, 4.947, 7.586], [1.286, 8.006, 5.939], [9.929, 1.892, 10.22], [3.725, 1.999, 10.24], [4.82, 10.1, 5.974], [6.773, 6.34, 7.372], [8.472, 3.641, 11.6], [9.839, 7.739, 9.653], [9.26, 3.594, 5.888], [5.319, 1.043, 6.464], [2.78, 2.871, 9.243], [5.7, 10.706, 14.557], [3.056, 1.442, 11.632], [9.29, 6.03, 7.569], [9.034, 8.709, 5.86], [0.013, 8.662, 5.211], [8.076, 6.075, 6.488], [2.578, 8.879, 5.55], [1.52, 6.485, 5.461], [8.101, 0.973, 5.963], [6.322, 9.882, 12.153], [2.276, 8.37, 14.528], [9.798, 7.699, 11.256], [2.782, 8.316, 13.011], [3.565, 8.89, 7.98], [4.25, 2.17, 6.068], [3.982, 0.453, 12.449], [8.324, 0.939, 11.903], [6.832, 6.154, 24.035], [8.108, 4.485, 21.169], [4.119, 6.391, 24.135], [4.218, 10.146, 20.404], [8.677, 9.313, 16.271], [2.701, 1.51, 20.779], [4.742, 5.941, 18.594], [4.236, 2.488, 24.174], [8.143, 1.039, 24.177], [3.955, 1.032, 18.734], [9.475, 1.219, 16.901], [8.975, 6.18, 20.481], [0.314, 4.537, 12.302], [6.901, 8.081, 23.349], [1.337, 4.347, 22.566], [5.198, 8.104, 24.568], [-0.083, 4.271, 24.154], [0.198, 9.912, 18.68], [2.521, 9.6, 19.328], [3.679, 2.49, 17.115], [1.995, 1.294, 17.172], [1.217, 8.087, 19.136], [8.258, 1.985, 21.818], [0.305, 2.458, 19.04], [9.494, 9.861, 23.97], [5.455, 4.451, 20.614], [5.076, 9.186, 15.668], [10.29, 4.928, 19.622], [9.168, 2.883, 20.214], [7.96, 8.839, 24.742], [8.246, 6.964, 22.204], [9.11, 5.891, 23.729], [5.627, 2.738, 22.742], [4.284, 2.795, 20.155], [2.65, 2.898, 23.093], [4.83, 6.178, 22.32], [4.902, 8.25, 20.034], [2.265, 5.804, 23.572], [2.914, 0.78, 24.334], [8.419, 9.795, 22.26], [6.321, 4.66, 22.587], [0.645, 8.565, 14.723], [3.161, 10.008, 22.085], [2.768, 4.566, 20.975], [10.193, 7.551, 24.215], [4.109, 9.718, 23.804], [6.184, 7.943, 18.508], [9.383, 9.926, 20.357], [4.567, 4.438, 24.649], [5.427, 0.799, 24.295], [7.954, 4.078, 23.633], [4.844, 2.695, 15.456], [7.83, 9.119, 19.073], [6.494, 4.79, 18.284], [0.394, 11.053, 20.917], [9.321, 2.583, 23.512], [8.677, 6.62, 15.051], [0.142, 1.133, 24.122], [6.232, 9.652, 17.269], [1.087, 4.261, 18.241], [6.763, 0.898, 22.669], [3.826, 6.152, 20.43], [10.249, 3.977, 16.759], [2.813, 8.131, 24.03], [1.623, 1.002, 22.601], [7.272, 6.4, 19.479], [1.229, 7.608, 22.823], [5.734, 9.552, 22.401], [0.135, 2.857, 21.915], [0.0, 5.918, 22.155], [0.771, 9.577, 22.938], [2.224, 7.378, 20.954], [4.949, 5.54, 15.899], [1.697, 0.985, 18.998], [3.162, 9.494, 15.265], [5.147, 3.272, 18.311], [7.12, 4.253, 16.305], [9.025, 6.312, 11.676], [2.532, 6.969, 15.396], [8.695, 2.902, 16.653], [0.799, 7.736, 11.806], [6.78, 6.128, 15.237], [6.006, 2.065, 12.857], [2.133, 4.449, 11.966], [3.502, 6.181, 16.84], [6.927, 6.61, 17.109], [9.783, 7.937, 15.869], [5.496, 1.179, 20.815], [8.475, 1.015, 19.402], [8.145, 3.578, 18.538], [4.392, 7.922, 17.178], [2.2, 6.283, 18.499], [7.044, 1.613, 17.093], [5.998, 7.723, 14.679], [10.146, 7.969, 20.397], [6.486, 4.787, 13.832], [2.646, 3.099, 18.863], [6.382, 3.03, 14.466], [0.046, 7.413, 17.438], [8.005, 10.654, 17.654]]}, "run_times": ["melt and quench of 2 cells with the learned potential PET-MAD, 64 runs (172 atoms): 2,566 to 5,999 s each on 4 vCPUs (AMD EPYC, Intel Xeon).", "r²SCAN relaxation, 128 runs (172 atoms): 135 to 1,030 s each on 16 vCPUs (AMD EPYC, Intel Xeon).", "HSE06 single point, 4 runs (172 atoms): 442 to 1,088 s each on 16 vCPUs (AMD EPYC, Intel Xeon)."]}